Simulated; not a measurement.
{"series": "Ions by the loss of NtBu from Mo(NtBu)2Hₙ, in the gas", "what_changes": "the number of H ligands, n", "about": "These values are gathered from the members' own records, and the series may have further members that aren't given here. A pair of members is compared in the methods that have both. The methods disagree on it if two put it in opposite orders, each by more than any stated margin, and it's otherwise too close to tell if one is within that margin. Signs are counted likewise. A percentage is null where the mean size is within the margin. Agreement between methods doesn't show that they're right.", "quantities": [{"quantity": "the threshold at 0 K of dissociative attachment, with the electron on what is lost, in eV", "methods_and_checks": ["A threshold is the least energy that an electron has to bring for the parts at rest, with no barrier or resonance calculated, and a negative one means that the step gives out energy. Single points in PySCF, in a triple-zeta basis with diffuse functions (quadruple zeta for CCSD(T)), on ωB97X-D3(BJ) structures, with a shared spin–orbit shift and, unless the value is vertical, zero-point energy. A member may never have been made. Each ion has the lowest form that any start reached. Other isomers weren't searched for, and may lie lower. Thresholds of attachment aren't checked against measurements."], "members": [{"member": "e⁻ + Mo(NtBu)2 → Mo(NtBu) + NtBu⁻", "note": "The methods disagree on the spin of Mo(NtBu)2: the singlet is lower in B2GP-PLYP-D3(BJ), by up to 0.08 eV. The relaxed Mo(NtBu)2 is taken as the triplet in every method. The methods disagree on the spin of Mo(NtBu): the quintet is lower in PBE0-D3(BJ) and r²SCAN-D4, by up to 0.35 eV. The relaxed Mo(NtBu) is taken as the triplet in every method. Its own record has more doubts.", "ωB97M-V": 4.27, "PBE0-D3(BJ)": 4.59, "r²SCAN-D4": 4.77, "B2GP-PLYP-D3(BJ)": 4.87}, {"member": "e⁻ + Mo(NtBu)2H → Mo(NtBu)H + NtBu⁻", "note": "The double hybrid lies 0.68 eV outside the other functionals' range for this value. Either side may be wrong, as where one determinant describes a species badly.", "ωB97M-V": 4.39, "PBE0-D3(BJ)": 4.43, "r²SCAN-D4": 4.48, "B2GP-PLYP-D3(BJ)": 5.15}, {"member": "e⁻ + Mo(NtBu)2H2 → Mo(NtBu)H2 + NtBu⁻", "note": "The double hybrid lies 0.69 eV outside the other functionals' range for this value. Either side may be wrong, as where one determinant describes a species badly.", "ωB97M-V": 4.6, "PBE0-D3(BJ)": 4.71, "r²SCAN-D4": 4.78, "B2GP-PLYP-D3(BJ)": 5.47}], "agreement": {"margin": 0.05, "all methods": {"on_each_member's_sign": {"agree": 3, "disagree": 0}, "on_each_pair's_order": {"agree": 1, "disagree": 1, "too_close_to_tell": 1}}, "PBE0-D3(BJ) against ωB97M-V": {"on_each_member's_sign": {"agree": 3, "disagree": 0}, "on_each_pair's_order": {"agree": 2, "disagree": 1}, "mean_difference": 0.157, "mean_absolute_difference_as_percent_of_the_mean_size": 3.5, "mean_absolute_difference_in_changes_between_members_as_percent_of_their_mean_size": 84.8}, "r²SCAN-D4 against ωB97M-V": {"on_each_member's_sign": {"agree": 3, "disagree": 0}, "on_each_pair's_order": {"agree": 1, "disagree": 1, "too_close_to_tell": 1}, "mean_difference": 0.257, "mean_absolute_difference_as_percent_of_the_mean_size": 5.8, "mean_absolute_difference_in_changes_between_members_as_percent_of_their_mean_size": 124.2}, "B2GP-PLYP-D3(BJ) against ωB97M-V": {"on_each_member's_sign": {"agree": 3, "disagree": 0}, "on_each_pair's_order": {"agree": 3, "disagree": 0}, "mean_difference": 0.743, "mean_absolute_difference_as_percent_of_the_mean_size": 16.8, "mean_absolute_difference_in_changes_between_members_as_percent_of_their_mean_size": 81.8}}}, {"quantity": "the threshold at 0 K of dissociative ionisation, in eV", "methods_and_checks": ["A threshold is the least energy that an electron has to bring for the parts at rest, with no barrier or resonance calculated, and a negative one means that the step gives out energy. Single points in PySCF, in a triple-zeta basis with diffuse functions (quadruple zeta for CCSD(T)), on ωB97X-D3(BJ) structures, with a shared spin–orbit shift and, unless the value is vertical, zero-point energy. A member may never have been made. Each ion has the lowest form that any start reached. Other isomers weren't searched for, and may lie lower. The check that follows covers only the members that are marked as within it. On 16 measured thresholds of dissociative ionisation (of halomethanes, three hydrides and three carbonyls), ωB97M-V is off by a mean of 0.25 eV (2.1%), which passes the limit of 3% that was set beforehand, as do its trends."], "members": [{"member": "e⁻ + Mo(NtBu)2 → Mo(NtBu)⁺ + NtBu + 2 e⁻", "note": "The methods disagree on the spin of Mo(NtBu)2: the singlet is lower in B2GP-PLYP-D3(BJ), by up to 0.08 eV. The relaxed Mo(NtBu)2 is taken as the triplet in every method. In the reference determinant of B2GP-PLYP-D3(BJ), Mo(NtBu)⁺ is a mixture of spins (⟨S²⟩ is 4.16, against 3.75 for a pure quartet), which makes B2GP-PLYP-D3(BJ) less sure.", "ωB97M-V": 10.54, "PBE0-D3(BJ)": 10.45, "r²SCAN-D4": 10.57, "B2GP-PLYP-D3(BJ)": 11.12}, {"member": "e⁻ + Mo(NtBu)2H → Mo(NtBu)H⁺ + NtBu + 2 e⁻", "note": "The double hybrid lies 0.60 eV outside the other functionals' range for this value. Either side may be wrong, as where one determinant describes a species badly. In the reference determinant of B2GP-PLYP-D3(BJ), Mo(NtBu)H⁺ is a mixture of spins (⟨S²⟩ is 2.32, against 2.00 for a pure triplet), which makes B2GP-PLYP-D3(BJ) less sure.", "ωB97M-V": 11.18, "PBE0-D3(BJ)": 11.11, "r²SCAN-D4": 11.23, "B2GP-PLYP-D3(BJ)": 11.83}, {"member": "e⁻ + Mo(NtBu)2H2 → Mo(NtBu)H2⁺ + NtBu + 2 e⁻", "note": "The double hybrid lies 0.62 eV outside the other functionals' range for this value. Either side may be wrong, as where one determinant describes a species badly. In the reference determinant of B2GP-PLYP-D3(BJ), Mo(NtBu)H2⁺ is a mixture of spins (⟨S²⟩ is 0.94, against 0.75 for a pure doublet), which makes B2GP-PLYP-D3(BJ) less sure.", "ωB97M-V": 11.71, "PBE0-D3(BJ)": 11.64, "r²SCAN-D4": 11.72, "B2GP-PLYP-D3(BJ)": 12.35}], "agreement": {"margin": 0.05, "all methods": {"on_each_member's_sign": {"agree": 3, "disagree": 0}, "on_each_pair's_order": {"agree": 3, "disagree": 0}}, "PBE0-D3(BJ) against ωB97M-V": {"on_each_member's_sign": {"agree": 3, "disagree": 0}, "on_each_pair's_order": {"agree": 3, "disagree": 0}, "mean_difference": -0.0767, "mean_absolute_difference_as_percent_of_the_mean_size": 0.7, "mean_absolute_difference_in_changes_between_members_as_percent_of_their_mean_size": 1.7}, "r²SCAN-D4 against ωB97M-V": {"on_each_member's_sign": {"agree": 3, "disagree": 0}, "on_each_pair's_order": {"agree": 3, "disagree": 0}, "mean_difference": 0.03, "mean_absolute_difference_as_percent_of_the_mean_size": 0.3, "mean_absolute_difference_in_changes_between_members_as_percent_of_their_mean_size": 3.4}, "B2GP-PLYP-D3(BJ) against ωB97M-V": {"on_each_member's_sign": {"agree": 3, "disagree": 0}, "on_each_pair's_order": {"agree": 3, "disagree": 0}, "mean_difference": 0.623, "mean_absolute_difference_as_percent_of_the_mean_size": 5.6, "mean_absolute_difference_in_changes_between_members_as_percent_of_their_mean_size": 6.0}}}, {"quantity": "the threshold at 0 K of dissociative attachment, with the electron on what remains, in eV", "methods_and_checks": ["A threshold is the least energy that an electron has to bring for the parts at rest, with no barrier or resonance calculated, and a negative one means that the step gives out energy. Single points in PySCF, in a triple-zeta basis with diffuse functions (quadruple zeta for CCSD(T)), on ωB97X-D3(BJ) structures, with a shared spin–orbit shift and, unless the value is vertical, zero-point energy. A member may never have been made. Each ion has the lowest form that any start reached. Other isomers weren't searched for, and may lie lower. Thresholds of attachment aren't checked against measurements."], "members": [{"member": "e⁻ + Mo(NtBu)2 → Mo(NtBu)⁻ + NtBu", "note": "The methods disagree on the spin of Mo(NtBu)2: the singlet is lower in B2GP-PLYP-D3(BJ), by up to 0.08 eV. The relaxed Mo(NtBu)2 is taken as the triplet in every method. In the reference determinant of B2GP-PLYP-D3(BJ), Mo(NtBu)⁻ is a mixture of spins (⟨S²⟩ is 4.26, against 3.75 for a pure quartet), which makes B2GP-PLYP-D3(BJ) less sure.", "ωB97M-V": 3.75, "PBE0-D3(BJ)": 3.94, "r²SCAN-D4": 4.03, "B2GP-PLYP-D3(BJ)": 4.5}, {"member": "e⁻ + Mo(NtBu)2H → Mo(NtBu)H⁻ + NtBu", "note": "The methods disagree on the spin of Mo(NtBu)H⁻: the quintet is lower in PBE0-D3(BJ) and r²SCAN-D4, by up to 0.15 eV. The relaxed Mo(NtBu)H⁻ is taken as the triplet in every method. In the reference determinant of B2GP-PLYP-D3(BJ), Mo(NtBu)H⁻ is a mixture of spins (⟨S²⟩ is 2.41, against 2.00 for a pure triplet), which makes B2GP-PLYP-D3(BJ) less sure.", "ωB97M-V": 3.77, "PBE0-D3(BJ)": 4.0, "r²SCAN-D4": 4.17, "B2GP-PLYP-D3(BJ)": 4.58}, {"member": "e⁻ + Mo(NtBu)2H2 → Mo(NtBu)H2⁻ + NtBu", "note": "The double hybrid lies 0.80 eV outside the other functionals' range for this value. Either side may be wrong, as where one determinant describes a species badly.", "ωB97M-V": 3.8, "PBE0-D3(BJ)": 3.88, "r²SCAN-D4": 3.97, "B2GP-PLYP-D3(BJ)": 4.77}], "agreement": {"margin": 0.05, "all methods": {"on_each_member's_sign": {"agree": 3, "disagree": 0}, "on_each_pair's_order": {"agree": 0, "disagree": 2, "too_close_to_tell": 1}}, "PBE0-D3(BJ) against ωB97M-V": {"on_each_member's_sign": {"agree": 3, "disagree": 0}, "on_each_pair's_order": {"agree": 0, "disagree": 0, "too_close_to_tell": 3}, "mean_difference": 0.167, "mean_absolute_difference_as_percent_of_the_mean_size": 4.4, "mean_absolute_difference_in_changes_between_members_as_percent_of_their_mean_size": null}, "r²SCAN-D4 against ωB97M-V": {"on_each_member's_sign": {"agree": 3, "disagree": 0}, "on_each_pair's_order": {"agree": 0, "disagree": 0, "too_close_to_tell": 3}, "mean_difference": 0.283, "mean_absolute_difference_as_percent_of_the_mean_size": 7.5, "mean_absolute_difference_in_changes_between_members_as_percent_of_their_mean_size": null}, "B2GP-PLYP-D3(BJ) against ωB97M-V": {"on_each_member's_sign": {"agree": 3, "disagree": 0}, "on_each_pair's_order": {"agree": 0, "disagree": 0, "too_close_to_tell": 3}, "mean_difference": 0.843, "mean_absolute_difference_as_percent_of_the_mean_size": 22.3, "mean_absolute_difference_in_changes_between_members_as_percent_of_their_mean_size": null}}}]}